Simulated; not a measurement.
{"title": "HI turning OH into H₂O, on amorphous InGaZnO₄ with 6.9 OH per nm², with its I going to Zn", "sort": "an anion's removal by an acid", "process": "chemical etching, by neutral molecules or atoms in a vacuum, with no ions, light or solvent", "equation": "*Zn + *OH + HI(g) → *Zn–I + H₂O(g)", "notation": "A star marks an atom that is bound to the rest of the solid, a dot a dangling bond, and (g) one molecule or atom in the gas.", "surface": "amorphous InGaZnO₄ with 6.9 OH per nm².", "molecules": ["HI, hydrogen iodide"], "series": [{"series": "A molecule parts over two of the surface's atoms (the proton's relay: none; the surface: amorphous InGaZnO₄ with 6.9 OH per nm²; the atoms to which its halves are drawn: Zn and OH)", "what_changes": "the etchant", "here": "HI"}, {"series": "A molecule parts over two of the surface's atoms (the etchant: HI; the proton's relay: none; the atoms to which its halves are drawn: a cation and OH)", "what_changes": "the surface and its site", "here": "amorphous InGaZnO₄ with 6.9 OH per nm²; Zn and OH"}], "method": {"slab": "The slab was cut from a glass that the learned potential PET-MAD-S 1.6 quenched from the melt, and that r²SCAN+rVV10 relaxed to zero stress. Its lower part is held, and carries three split water molecules. That potential placed the water, and annealed the slab, and r²SCAN+rVV10 then chose among several forms. For this record DFT relaxed all but the 49 held atoms of the slab's 105 (Ga₁₂In₁₂Zn₁₂H₁₄O₅₅), in a periodic cell of 10.83 by 10.76 Å at 88° (1.16 nm²) that is 27.5 Å high.", "dft": "Plane-wave PAW DFT, with a cutoff of 540 eV (around which the plane waves fade out), the Γ point alone, Gaussian smearing of 0.01 eV and a dipole correction. Each gas is one molecule in a box, at the same cutoff. Structures were converged on r²SCAN+rVV10's own forces, to 0.03 eV/Å unless a doubt says otherwise, by our optimiser, in which a learned potential only chooses the next point. Each energy is then a single point with a search for lower electronic states, magnetic ones included. The values in HSE06-D3(BJ), rev-vdW-DF2, RPBE and ωB97M-V are such single points on r²SCAN+rVV10's structures, and not those methods' own minima or saddles. RPBE has no dispersion term, so can put a state that dispersion binds, as it does a large adsorbed molecule, far too high.", "search": "Paths were searched with the potential PET-MAD (PET-MAD-S 1.6, learned from r²SCAN without spin), with D3(BJ) added. From 10 choices of reacting atoms it relaxed 214 poses with the bonds half made, tried to climb from 33 of them to saddles, and drove the bonds from 16 other starts, and found 14 paths, repeats included. The choices were of these sorts: over two bonded atoms; over two atoms that aren't bonded. One of the lowest paths was then tried in DFT. A lower path, or another reaction altogether, may exist. Any barrier between the gas and the path's start wasn't searched for in DFT. Beside those counts, a second search from 36 new starts, with another learned potential, offered DFT two further paths. The lowest product was also sought by a second search, from new starts. DFT also relaxed an adsorbed form that an earlier search had met on this surface, for this step or another. That gave the adsorbed complex.", "zero_point_terms": "They are harmonic, from the vibrations of 11 atoms at and around the reacting bonds, with all the others held."}, "known_errors": ["This sort of step hasn't been checked against measurements. Where 17 saddles from the same search were set against experiments, mostly for small molecules on silicon and metals, r²SCAN+rVV10's energy from the gas was off by 0.38 eV on average (70% of their mean size), and too low in 16.", "In a random 44 steps with a whole barrier, a harder search from another seed moved that by a mean 0.04 eV (3%), and lowered no highest saddle by over 0.05 eV, but in two it found only a barrier 0.3 or 0.5 eV (5 or 48%) higher. Of eight with a partial or stray path, it lowered one by 1.05 eV (75% of those barriers' mean). Of 11 with no barrier, it gave a saddle in one. ", "Energies are electronic ones, extrapolated to no smearing, with no zero-point, thermal or entropy terms and no spin–orbit coupling. They hold for this slab and coverage, and the slab's size wasn't varied for this case."], "doubts": ["This is one patch of 1.2 nm² of one glass, whose sites differ from each other and from other patches'."], "reacting_bonds": {"mechanism_searched": "The molecule's I goes to Zn. Its H goes to OH, which leaves as H₂O.", "site_and_mechanism": "over two bonded atoms", "bonds_to_form": ["Zn73–I106", "O94–H107"], "bonds_to_break": ["I106–H107"], "bonds_free_to_break_or_stay": ["O94–Zn62", "O94–Zn73"]}, "outcome": "No barrier was found along this path. DFT followed it downhill to the reacted state. It starts 0.17 eV below the reactants apart, with the gas's nearest atom 2.5 Å from one of the surface's. The gas can also stay whole, as the adsorbed complex, and the barrier from that is unknown. The step's largest rise is from the path's end to the products apart. Once what leaves is taken away, I106 moves by 3.0 Å and bonds to Zn62. No path with both motions was calculated, and one may rise higher.", "values": [{"quantity": "barrier from the path's start to its end", "definition": "No saddle was found, in r²SCAN+rVV10. The other methods didn't test that.", "eV": {"r²SCAN+rVV10": 0.0}}, {"quantity": "largest rise", "definition": "Each method's own largest rise from one state to a later one, between the reactants and the products, among the states that it calculated. In r²SCAN+rVV10 it's from the path's end to the products apart.", "eV": {"r²SCAN+rVV10": 0.29, "HSE06-D3(BJ)": 0.15, "rev-vdW-DF2": 0.07, "RPBE": 0.0, "ωB97M-V": 0.24}, "agreement": "The slab's 4 methods with dispersion span 0.22 eV, or 76% of r²SCAN+rVV10's value.", "zero_point_term_to_add_eV": {"r²SCAN+rVV10": -0.1}}, {"quantity": "adsorption energy", "definition": "The energy of the adsorbed complex less that of the reactants apart. It's negative where the gas binds, before it reacts. Only places near the reacting sites were searched.", "eV": {"r²SCAN+rVV10": -0.48, "HSE06-D3(BJ)": -0.55, "rev-vdW-DF2": -0.38, "RPBE": 0.17, "ωB97M-V": -0.44}, "agreement": "The slab's 4 methods with dispersion agree on the sign, and span 0.17 eV, or 35% of r²SCAN+rVV10's value. RPBE, without dispersion, has the opposite sign to r²SCAN+rVV10.", "zero_point_term_to_add_eV": {"r²SCAN+rVV10": 0.05}}, {"quantity": "reaction energy", "definition": "The energy of the products apart less that of the reactants apart. It's negative where the step releases energy. The surface after was relaxed from this path's end, and may not be in its lowest form.", "eV": {"r²SCAN+rVV10": -1.03, "HSE06-D3(BJ)": -1.25, "rev-vdW-DF2": -0.96, "RPBE": -0.86, "ωB97M-V": -1.04}, "agreement": "The slab's 4 methods with dispersion agree on the sign, and span 0.29 eV, or 28% of r²SCAN+rVV10's value. RPBE, without dispersion, has the same sign as r²SCAN+rVV10.", "zero_point_term_to_add_eV": {"r²SCAN+rVV10": 0.08}}, {"quantity": "reaction energy before anything leaves", "definition": "The energy of the path's end less that of the reactants apart.", "eV": {"r²SCAN+rVV10": -1.32, "HSE06-D3(BJ)": -1.39, "rev-vdW-DF2": -1.02, "RPBE": -0.3, "ωB97M-V": -1.29}, "agreement": "The slab's 4 methods with dispersion agree on the sign, and span 0.37 eV, or 28% of r²SCAN+rVV10's value. RPBE, without dispersion, has the same sign as r²SCAN+rVV10.", "zero_point_term_to_add_eV": {"r²SCAN+rVV10": 0.18}}, {"quantity": "desorption energy of what leaves", "definition": "The energy of the products apart less that of the path's end. It includes the surface's relaxation afterwards, and no barrier to it was searched for.", "eV": {"r²SCAN+rVV10": 0.29, "HSE06-D3(BJ)": 0.15, "rev-vdW-DF2": 0.07, "RPBE": -0.56, "ωB97M-V": 0.24}, "agreement": "The slab's 4 methods with dispersion agree on the sign, and span 0.22 eV, or 76% of r²SCAN+rVV10's value. RPBE, without dispersion, has the opposite sign to r²SCAN+rVV10.", "zero_point_term_to_add_eV": {"r²SCAN+rVV10": -0.1}}], "notes": ["A separate search over sites and conformers found no product of this equation alone that lies more than 0.05 eV below this path's."], "states": {"about": "All of these are r²SCAN+rVV10's, unless a key names another method. An atom's number is its place in the cell, and a bonded neighbour is any atom within about 1.3 times the sum of the covalent radii, which at a saddle can be a mere contact. Energies count from the surface before the step, with any arriving gas far away. Stiff vibrations are the harmonic ones above 1300 cm⁻¹, of the atoms around the reacting bonds alone. A slab's gap and edges are those of the whole thin slab at its k-points, surface states and underside included, so they aren't the material's own. Where a molecule has no bound empty level, its LUMO is a state of its box. The dipole is the whole cell's, and is positive where its positive end is on top.", "in_order": [{"state": "the surface before the step", "is": "a minimum", "lengths_Å": {"O94–Zn62": 1.96, "O94–Zn73": 2.0}, "stiff_vibrations_per_cm": [3836], "bonded_neighbours_Å": {"Zn62": "O74 1.89, O71 1.94, O94 1.96, O80 2.12", "Zn73": "O69 1.88, O80 1.93, O94 2.00, O67 2.12", "O94": "H95 0.96, Zn62 1.96, Zn73 2.00"}, "bader_charges_e": {"Zn62": 1.31, "Zn73": 1.31, "O94": -1.24}, "gap_eV": {"r²SCAN+rVV10": 1.91, "HSE06-D3(BJ)": 3.06}, "band_edges_from_the_vacuum_eV": {"r²SCAN+rVV10": {"highest_filled": -5.87, "lowest_empty": -3.96}, "HSE06-D3(BJ)": {"highest_filled": -6.7, "lowest_empty": -3.64}}, "dipole_e_Å": -0.32}, {"state": "the arriving gas", "is": "a molecule of HI", "lengths_Å": {"I106–H107": 1.61}, "stiff_vibrations_per_cm": [2322], "bonded_neighbours_Å": {"I106": "H107 1.61", "H107": "I106 1.61"}, "bader_charges_e": {"I106": 0.06, "H107": -0.06}, "homo_lumo_gap_eV": {"r²SCAN+rVV10": 5.62, "HSE06-D3(BJ)": 6.19}}, {"state": "the adsorbed complex", "is": "a minimum off the path, the lowest that was found with the gas whole, which may lie at another site", "energy_eV": -0.48, "lengths_Å": {"I106–H107": 1.63, "I106–H105": 2.57, "I106–O66": 3.06}, "stiff_vibrations_per_cm": [2246, 3817], "bonded_neighbours_Å": {"O66": "H102 0.97, Ga81 1.79", "H105": "O76 0.97", "I106": "H107 1.63", "H107": "I106 1.63"}, "bader_charges_e": {"O66": -1.25, "H105": 0.58, "I106": 0.1, "H107": -0.05, "sum over the atoms from the gas": 0.05}, "gap_eV": {"r²SCAN+rVV10": 1.91, "HSE06-D3(BJ)": 3.06}, "dipole_e_Å": -0.39}, {"state": "the path's start", "is": "no minimum, but the point from which DFT's free relaxation began, as the potential's search placed it", "energy_eV": -0.17, "lengths_Å": {"Zn73–I106": 4.67, "O94–H107": 2.55, "I106–H107": 1.62, "O94–Zn62": 1.97, "O94–Zn73": 2.01}}, {"state": "the path's end", "is": "a minimum", "energy_eV": -1.32, "lengths_Å": {"Zn73–I106": 2.62, "O94–H107": 0.97, "I106–H107": 2.86, "O94–Zn62": 2.09, "O94–Zn73": 2.36}, "stiff_vibrations_per_cm": [1606, 2741, 3693], "bonded_neighbours_Å": {"Zn62": "O74 1.88, O71 1.94, O80 2.01, O94 2.09", "Zn73": "O69 1.86, O80 1.97, I106 2.62", "O94": "H107 0.97, H95 1.02, Zn62 2.09", "I106": "Zn73 2.62", "H107": "O94 0.97"}, "bader_charges_e": {"Zn62": 1.33, "Zn73": 1.2, "O94": -1.27, "I106": -0.56, "H107": 0.62}, "gap_eV": {"r²SCAN+rVV10": 2.03, "HSE06-D3(BJ)": 3.06}, "dipole_e_Å": -0.35, "other_bonds_since_the_reactants": "Ga58–O67 formed, and O67–Zn73 parted"}, {"state": "the surface after the step", "is": "a minimum", "lengths_Å": {"Zn73–I106": 2.76}, "bonded_neighbours_Å": {"Zn62": "O74 1.89, O71 1.93, O80 2.10, I106 2.62", "Zn73": "O69 1.87, O80 1.90, O67 2.10, I106 2.76", "I106": "Zn62 2.62, Zn73 2.76"}, "bader_charges_e": {"Zn62": 1.2, "Zn73": 1.22, "I106": -0.5}, "gap_eV": {"r²SCAN+rVV10": 1.97, "HSE06-D3(BJ)": 3.11}, "band_edges_from_the_vacuum_eV": {"r²SCAN+rVV10": {"highest_filled": -6.17, "lowest_empty": -4.2}, "HSE06-D3(BJ)": {"highest_filled": -6.99, "lowest_empty": -3.88}}, "dipole_e_Å": -0.49, "other_bonds_since_the_reactants": "Zn62–I106 formed"}, {"state": "the leaving gas", "is": "a molecule of H₂O", "lengths_Å": {"O94–H107": 0.96}, "stiff_vibrations_per_cm": [1641, 3812, 3913], "bonded_neighbours_Å": {"O94": "H95 0.96, H107 0.96", "H107": "O94 0.96"}, "bader_charges_e": {"O94": -1.14, "H107": 0.57}, "homo_lumo_gap_eV": {"r²SCAN+rVV10": 7.22, "HSE06-D3(BJ)": 7.97}}]}, "structures": {"about": "Positions in Å of the reacting groups and the atoms that hold them, with the vacuum along +z. The minima and saddles are r²SCAN+rVV10's. The slab is periodic in its plane, so two bonded atoms may be printed a cell apart.", "the path's start": "Zn62 9.24 0.31 15.76; O67 8.04 -2.87 15.36; O69 9.93 -4.08 16.93; O71 7.44 0.04 15.05; Zn73 9.92 -2.35 16.20; O74 9.74 2.10 15.44; O80 10.49 -1.13 14.83; O94 9.52 -0.78 17.37; H95 8.74 -0.89 17.93; I106 11.69 -2.35 20.52; H107 10.65 -1.71 19.46", "the path's end": "Zn62 9.33 0.33 15.66; O67 7.88 -2.94 14.93; O69 9.85 -3.99 16.74; O71 7.54 0.09 14.95; Zn73 10.58 -2.28 16.57; O74 9.75 2.15 15.45; O80 10.47 -1.17 14.94; O94 8.99 -0.76 17.42; H95 8.02 -1.03 17.55; I106 11.89 -2.00 18.81; H107 9.44 -0.63 18.26"}, "run_times": ["search for the step's paths with the learned potential PET-MAD and D3(BJ) (107 atoms): 5,146 s on 16 vCPUs (AMD EPYC).", "starts for a second search with the learned potential PET-MAD and D3(BJ) (107 atoms): 242 s on 8 vCPUs (Intel Xeon).", "searches for saddles and their ends with a learned potential, and not DFT (107 atoms): 63 s on one shared H100.", "single points on a second search's paths with the learned potential PET-MAD and D3(BJ) (107 atoms): 213 s on 4 vCPUs (AMD EPYC).", "r²SCAN+rVV10 relaxation, with the learned potential PET-MAD choosing the steps, 11 runs (104 to 107 atoms): 47 to 188 s each on 16 vCPUs (AMD EPYC, AMD EPYC 9755, Intel Xeon, Intel Xeon 6975P-C).", "r²SCAN+rVV10 single point, with a search for lower electronic states, 13 runs (104 to 107 atoms): 52 to 112 s each on 16 vCPUs (AMD EPYC, AMD EPYC 9755, Intel Xeon, Intel Xeon 6975P-C).", "r²SCAN+rVV10 relaxation of a molecule in the DFT code, with the learned potential PET-MAD choosing the steps, 2 runs (2 to 3 atoms): 12 to 37 s each on 8 vCPUs (AMD EPYC).", "r²SCAN+rVV10 single point of a molecule in the DFT code, with a search for lower electronic states, 2 runs (2 to 3 atoms): 15 to 28 s each on 8 vCPUs (AMD EPYC).", "r²SCAN+rVV10 search for saddles and their ends in the DFT code, with the learned potential PET-MAD choosing the steps (107 atoms): 257 s on 16 vCPUs (AMD EPYC).", "search for the lowest product with the learned potential PET-MAD and D3(BJ) (107 atoms): 308 s on 16 vCPUs (Intel Xeon).", "first guesses at the step's saddles with the learned potential PET-MAD and D3(BJ) (107 atoms): 266 s on 16 vCPUs (AMD EPYC).", "relaxations with a learned potential, and not DFT (104 atoms): 36 s on one shared H100.", "checks of the proposed structures with the learned potential PET-MAD and D3(BJ) (107 atoms): 32 s on 8 vCPUs (AMD EPYC).", "relaxations with the learned potential PET-MAD and D3(BJ) (104 atoms): 96 s on 8 vCPUs (AMD EPYC).", "rev-vdW-DF2 single point of a molecule in the DFT code, with a search for lower electronic states, 2 runs (2 to 3 atoms): 14 to 20 s each on 8 vCPUs (AMD EPYC).", "RPBE single point of a molecule in the DFT code, with a search for lower electronic states, 2 runs (2 to 3 atoms): 9 to 12 s each on 8 vCPUs (AMD EPYC).", "HSE06-D3(BJ) single point of a molecule in the DFT code, with a search for lower electronic states, 2 runs (2 to 3 atoms): 14 to 23 s each on 8 vCPUs (AMD EPYC, Intel Xeon).", "ωB97M-V single point of a molecule in the DFT code, with a search for lower electronic states, 2 runs (2 to 3 atoms): 48 to 57 s each on 8 vCPUs (AMD EPYC).", "rev-vdW-DF2 single point, with a search for lower electronic states (105 atoms): 46 s on 16 vCPUs (AMD EPYC).", "RPBE single point, with a search for lower electronic states (105 atoms): 43 s on 16 vCPUs (AMD EPYC).", "HSE06-D3(BJ) single point, with a search for lower electronic states (105 atoms): 13 s on one H200.", "ωB97M-V single point, with a search for lower electronic states (105 atoms): 23 s on one H200.", "rev-vdW-DF2 single points on 3 structures in the DFT code, with a search for lower electronic states (107 atoms): 236 s on 16 vCPUs (Intel Xeon 6975P-C).", "RPBE single points on 3 structures in the DFT code, with a search for lower electronic states (107 atoms): 146 s on 16 vCPUs (AMD EPYC 9755).", "HSE06-D3(BJ) single points on 3 structures in the DFT code, with a search for lower electronic states (107 atoms): 57 s on one H100.", "ωB97M-V single points on 3 structures in the DFT code, with a search for lower electronic states (107 atoms): 73 s on one H100.", "r²SCAN+rVV10 force constants by finite differences in the DFT code, 4 runs (104 to 107 atoms): 539 to 858 s each on 16 vCPUs (AMD EPYC, AMD EPYC 9755, Intel Xeon).", "r²SCAN+rVV10 force constants by finite differences in the DFT code, 2 runs (2 to 3 atoms): 31 to 77 s each on 8 vCPUs (AMD EPYC, Intel Xeon)."]}